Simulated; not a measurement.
{"formula": "CrIr", "space_group": "Pnma", "property": "plasma frequency and Fermi velocity", "method": {"name": "r²SCAN", "program": "The DFT code and BoltzTraP2 26.3.1", "known_error": "In our tests on 28 metals, its plasma frequencies missed the measured ones by 13% in the median and were mostly too high, most of all in the magnets Fe and FeSn, at 1.7 and 2.6 times the measured."}, "notes": ["BoltzTraP2 interpolated the bands from 1963 irreducible k-points. The sums over the Fermi surface are at 300 K, without spin–orbit coupling, averaged over magnetic domains. The plasma frequency is Drude's, unscreened. All electrons are taken to have one mean free path λ, which isn't calculated. Correlations that make electrons heavier are left out.", "These are the figures of the magnetic order that is given, and can change much with that order.", "The remaining notes are on the crystal's structure and ground state.", "r²SCAN puts the magnetic metals Cr, Fe and Co too low in energy beside many of their compounds, so one that has been made can seem unstable, most of all where that element is among its competing phases.", "r²SCAN can give a metal moments that are too large, or that the real one lacks, and can choose the wrong order."], "caution": "The crystal's structure or ground state is in some doubt; see the notes after the results.", "structure": {"cell": {"a": 4.734, "b": 4.294, "c": 5.334}, "sites": [["Cr", "4c", 0.0922, 0.25, 0.127], ["Ir", "4c", 0.0933, 0.25, 0.6338]], "relaxed_in": "r²SCAN", "starting_structure": "a calculated one from the Alexandria database"}, "values": {"plasma_frequency_eV": 2.39, "rms_fermi_velocity_1e5_m_per_s": 1.82, "resistivity_times_mean_free_path_1e-16_ohm_m2": 17.9, "lowest_plasma_frequency_eV": 2.22, "highest_plasma_frequency_eV": 2.68, "resistivity_times_mean_free_path_along_best_axis_1e-16_ohm_m2": 15.6, "resistivity_times_mean_free_path_along_worst_axis_1e-16_ohm_m2": 20.9}, "ground_state": {"method": "r²SCAN", "program": "dft", "energy_above_hull_meV_per_atom": 80, "magnetic_order": "antiferromagnetic"}, "notes_on_the_results": {"notes": ["The plasma frequency is 2.68 eV along a, 2.26 along b and 2.22 along c, with a root mean square of 2.39. On their own k-mesh, these sums have 0.90 states per eV and atom at the Fermi level.", "The resistivity times λ is 15.6 × 10⁻¹⁶ Ω m² along a, 17.8 along c and 20.9 along b, with a harmonic mean of 17.9.", "The remaining notes are on the crystal's structure and ground state.", "The crystal lies 80 meV per atom above another structure of this formula, one built by analogy with a form of WIr, in space group Pmma.", "In its magnetic order, a distortion shifts atoms by up to 0.01 Å, which is averaged out in the structure that is given."]}, "run_times": {"this_property": ["r²SCAN single point with band energies, 12 runs (16 atoms, 432 k-points, spin-polarised): from 39 s (bands at 355 k-points) to 3.0 min (bands at 393 k-points) on 16 vCPUs, summing to 19 min.", "BoltzTraP2, band interpolation and Boltzmann transport, 4 runs (16 atoms, 24 bands): from 8 s (100 irreducible k-points) to 35 s (1,963 irreducible k-points) on 4 vCPUs (AMD EPYC), summing to 63 s.", "Together these used 5.2 vCPU-hours."]}}